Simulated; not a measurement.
{"formula": "K6BaI8", "space_group": "Fm-3m", "property": "effective masses", "method": {"name": "r²SCAN+rVV10 without spin–orbit coupling or phonons, as the bare bands' conductivity masses, averaged over each edge's carriers at 300 K", "program": "The DFT code and BoltzTraP2 26.3.1", "known_error": "We have no test on bands as narrow as its holes', whose masses depend strongly on the functional, and whose real carriers often hop as small polarons, while in our tests the electrons' masses of 12 semiconductors were 8% off HSE06's."}, "notes": ["The distance to the next band is the least at one k-point, among the states within 0.1 eV of the edge.", "Spin–orbit coupling on its heavy atoms can change the masses markedly.", "Spin–orbit coupling splits a degenerate valence top, and in our tests on nine cubic crystals made the holes' density-of-states mass 1.8 times lighter.", "The remaining notes are on the crystal's structure and ground state.", "The gap of a halide in r²SCAN+rVV10 is typically 25 to 35% too narrow, by our tests.", "With spin–orbit coupling a gap in r²SCAN+rVV10 is usually too narrow, so it needn't be nearer the real one than the gap without."], "structure": {"cell": {"a": 14.025}, "sites": [["K", "24d", 0, 0.25, 0.25], ["Ba", "4a", 0, 0, 0], ["I", "8c", 0.25, 0.25, 0.25], ["I", "24e", 0.2449, 0, 0]], "relaxed_in": "r²SCAN+rVV10", "starting_structure": "a calculated one from the Alexandria database"}, "values": {"electron_mass_mₑ": 0.36, "electron_density_of_states_mass_mₑ": 0.35, "effective_density_of_conduction_states_at_300_K_per_cm3": 5.2e+18, "conduction_bottom_at": "Γ", "distance_to_the_next_conduction_band_eV": 0.08, "hole_mass_mₑ": 3.2, "hole_density_of_states_mass_mₑ": 5.7, "effective_density_of_valence_states_at_300_K_per_cm3": 3.4e+20, "valence_top_at": "Γ", "distance_to_the_next_valence_band_eV": 0.0}, "ground_state": {"method": "r²SCAN+rVV10", "program": "dft", "energy_above_hull_meV_per_atom": 25, "magnetic_order": "none"}, "notes_on_the_results": {"notes": ["Three bands meet at the valence top, to within 5 meV."]}, "run_times": {"this_property": ["r²SCAN+rVV10 single point with band energies, 2 runs (15 atoms, 16 k-points): 16 s (bands at 7 k-points) and 25 s (bands at 10 k-points) on 4 vCPUs (Intel Xeon).", "r²SCAN+rVV10 single point with band energies, 4 runs (15 atoms, 16 k-points): from 30 s (bands at 54 k-points) to 72 s (bands at 320 k-points) on 16 vCPUs, summing to 4.0 min.", "BoltzTraP2, band interpolation and Boltzmann transport (15 atoms, 19 bands, 108 irreducible k-points): 11 s on 4 vCPUs (AMD EPYC).", "Together these used 67 vCPU-minutes."]}}